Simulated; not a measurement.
{"formula": "RbPbInCl6", "space_group": "P-31c", "property": "band gap under pressure", "method": {"name": "r²SCAN+rVV10, from cells of slightly less and more volume with the shape and atoms relaxed, at 0 K", "program": "dft", "known_error": "In our tests of r²SCAN on nine mostly stiff crystals without moments, the gap's dE/d ln V was on average 1.0 eV from the measured one and its dE/dP 7 meV per GPa, though a soft crystal's error per GPa can be many times that."}, "notes": ["The slopes leave out spin–orbit coupling, which can change them.", "The remaining notes are on the crystal's structure and ground state.", "Without spin–orbit coupling, the gap in r²SCAN+rVV10 of a halide of Tl or Pb is typically about 10% too narrow."], "caution": "Some of these results are doubtful; see the notes after them.", "structure": {"cell": {"a": 7.176, "c": 13.138}, "sites": [["Rb", "2b", 0, 0, 0], ["Pb", "2c", "1/3", "2/3", 0.25], ["In", "2d", "2/3", "1/3", 0.25], ["Cl", "12i", 0.0377, 0.3907, 0.6372]], "relaxed_in": "r²SCAN+rVV10", "starting_structure": "a calculated one from the Alexandria database"}, "values": {"gap_slope_with_pressure_meV_per_GPa": 83.6, "gap_slope_with_log_volume_eV": -1.0, "least_direct_gap_slope_with_log_volume_eV": null, "hydrostatic_bulk_modulus_GPa": 12.0}, "ground_state": {"method": "r²SCAN+rVV10", "program": "dft", "energy_above_hull_meV_per_atom": 47, "band_gap_eV": 4.01, "band_gap_with_spin_orbit_eV": 3.99, "magnetic_order": "none"}, "notes_on_the_results": {"notes": ["With 2% less and more volume (steps of 0.02 in ln V), and the shape and atoms relaxed, the pressure changes by +0.25 and −0.23 GPa, which is a bulk modulus of 12.0 GPa. Each 1% of volume changes a by −0.01% and c by 1.02%.", "The r²SCAN+rVV10 gap changes by +21 meV when squeezed and by −19 meV when stretched, so dE/d ln V is −1.00 eV and dE/dP is 83.6 meV per GPa.", "The least direct gap changes by +24 meV when squeezed and by −33 meV when stretched. Those make no single slope. The squeezed side alone gives a dE/d ln V of −1.20 eV and the stretched side −1.67, and neither counts as a result."]}, "run_times": {"this_property": ["r²SCAN+rVV10 relaxation in a fixed cell, 5 runs (18 atoms, 75 k-points): from 10 s (3 steps) to 23 s (4 steps) on 16 vCPUs, summing to 75 s.", "r²SCAN+rVV10 single point with band energies, 3 runs (18 atoms, 32 k-points, bands at 19 k-points): 6 to 10 s each on 16 vCPUs, summing to 23 s.", "Together these used 26 vCPU-minutes."]}}